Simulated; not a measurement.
{"formula": "CaNpTiO6", "space_group": "P-31c", "property": "Mössbauer parameters", "of": {"nucleus": "237Np"}, "method": {"name": "r²SCAN", "program": "dft", "known_error": "In our tests its isomer shifts missed 6 measured ones by 6 mm/s on average, of a range of 92."}, "notes": ["The parameters are for atoms at rest. They are calculated with harder PAW data than usual. Velocities are for the γ ray of 59.54 keV. They are calculated without the U, on the structure and in the magnetic order that r²SCAN+U gave. The coupling is eQVzz, for the ground level's tabulated quadrupole moment Q of +3886 mb (Stone, IAEA, INDC(NDS)-0833, 2021).", "The isomer shift is against NpAl₂, from the density at the nucleus by a straight line that is fitted to the measured shifts of 6 sites. So few sites, of which only one is in a metal, make the known error itself unsure. The one of Np(VI) was missed by 16 mm/s when it was left out of the fit. We haven't compared this nucleus's calculated couplings with measured ones.", "Spin–orbit coupling is left out, which can move the gradients at and beside Np. In our tests it moved some heavy elements' by next to nothing, and Bi's in Bi₂Se₃ by over half.", "The gradients are those of the magnetic state, whose order, uneven filling of the orbitals or slight distortion can give a site a gradient or an asymmetry that the structure's symmetry forbids.", "The line was fitted to shifts from −57 to +35 mm/s, so one outside that range may be further off.", "The remaining notes are on the crystal's structure and ground state.", "The ground state's moments on neptunium are the spins alone, without the orbital moments that spin–orbit coupling brings. The real moments on neptunium, and their order, may be quite different, or they may vanish.", "With spin–orbit coupling a gap in r²SCAN+U is usually too narrow, so it needn't be nearer the real one than the gap without.", "r²SCAN+U can choose the wrong magnetic order, or give one to a crystal that really has none."], "caution": "The crystal's structure or ground state is in some doubt; see the notes after the results.", "structure": {"cell": {"a": 5.382, "c": 9.768}, "sites": [["Ca", "2b", 0, 0, 0], ["Np", "2c", "1/3", "2/3", 0.25], ["Ti", "2d", "2/3", "1/3", 0.25], ["O", "12i", 0.0123, 0.3709, 0.6418]], "relaxed_in": "r²SCAN+U (U = 1 eV on Np and 1.4 eV on Ti)", "starting_structure": "a calculated one from the Alexandria database"}, "values": {"sites": {"Np": {"isomer_shift_mm_per_s": -60, "quadrupole_coupling_mm_per_s": null}}}, "ground_state": {"method": "r²SCAN+U", "program": "dft", "energy_above_hull_meV_per_atom": 38, "magnetic_order": "ferromagnetic", "kind_of_order_is_decided_in_this_method": false}, "notes_on_the_results": {"notes": ["At Np the calculation gives a quadrupole coupling eQVzz of +81.07 mm/s, from Vzz = +41.4 along c and η = 0, with Vzz in 10²¹ V/m².", "No quadrupole coupling is given as a value, since the f shell may be partly filled, and this calculation can't be relied on for which of its orbitals are filled.", "No hyperfine field is given, since at Np it usually comes mostly from the 5f electrons' orbital moment, which needs spin–orbit coupling.", "The remaining notes are on the crystal's structure and ground state.", "The magnetic order is undecided, since the lowest states are too close to rank with confidence.", "The gap depends on the order: in r²SCAN+U and on the same k-points, another state, with opposed spins and no net moment, has a gap that is 0.10 eV wider.", "The electrons with a U may settle in several states, and this is the lowest that a search found in this cell."]}, "run_times": {"this_property": ["r²SCAN single point (18 atoms, 48 k-points, spin-polarised): 33 s on 4 vCPUs (Intel Xeon).", "r²SCAN single point (18 atoms, 196 k-points, spin-polarised): 23 s on 16 vCPUs (Intel Xeon).", "r²SCAN single point with electric field gradients (18 atoms, 196 k-points, spin-polarised, 800 eV cutoff): 18 s on 16 vCPUs (AMD EPYC).", "Together these used 13 vCPU-minutes."]}}